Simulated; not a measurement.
{"formula": "CdZnTe2", "space_group": "P3m1", "property": "point defect", "of": {"defect": "Gd on Cd's site"}, "method": {"name": "r²SCAN+rVV10 supercell at one k-point, searched from several starting structures in PBEsol, corrected for its size, and set against HSE06's band edges, with the 4f electrons of Gd held in the core, as many as Gd³⁺ has, but put in the valence for a final correction to the energy", "program": "VASP 6.6.1, with our DFT code for the band edges and the permittivity, and pydefect 0.10.1 for the correction", "known_error": "This sort of defect wasn't checked systematically, but donors' levels deeper than 0.1 eV were 0.4 eV from measured ones on average, and anion vacancies' 0.6 eV; any level at which the 4f shell of Gd gains or loses an electron is missing, and so is any charge that needs one; formation energies were 0.5 eV off for Schottky and Frenkel pairs, nearly all in halides, and a like calculation of neutral oxygen vacancies was 0.8 eV off. The correction for Gd's 4f electrons hasn't been checked against measurement."}, "notes": ["Charges from +1 to −3 were calculated, in a supercell of 48 atoms whose images lie 11.5 Å apart. There, at one mean-value k-point, away from Γ, VASP relaxed 20 defect structures with PBEsol, and then, with r²SCAN+rVV10, the best at each charge that the defect held. A relaxation stops, often at its first step in the second functional, once it is predicted to gain under 4 meV more in the first or 8 meV in the second, and that gain is counted. One that runs out of steps may have up to 50 meV left. The size correction (after Kumagai and Oba) uses a static permittivity of 10.1 to 10.5 by axis.", "Only the nearest neighbours are listed, so longer bonds may be left out.", "The remaining notes are on the crystal's structure and ground state.", "The gap in r²SCAN+rVV10 is typically 20 to 30% too narrow, by our tests.", "With spin–orbit coupling a gap in r²SCAN+rVV10 is usually too narrow, so it needn't be nearer the real one than the gap without."], "values": {"host_band_gap_eV": 1.69, "stable_charges": [1, 0], "transition_levels": [{"charges": "+1/0", "above_valence_band_eV": 1.67, "below_conduction_band_eV": 0.02, "kind": "shallow donor"}], "formation_energy_with_fermi_level_at_valence_band_top_eV": {"+1": 0.42, "0": 2.1, "-1": null}, "formation_energy_with_fermi_level_in_mid_gap_eV": 1.27, "growth_for_these_energies": {"favours_the_defect": "most", "chemical_potentials_from_elements_at_0_K_eV": {"Gd": -2.57, "Cd": 0.0}, "in_equilibrium_with": ["the phases into which the crystal would decompose, in its place", "elemental Cd", "solid CdTe from the Materials Project", "solid Gd₂Te₃ from the Materials Project"]}}, "structure": {"cell": {"a": 4.434, "c": 7.355}, "sites": [["Cd", "1a", 0, 0, 0], ["Zn", "1b", "1/3", "2/3", 0.4924], ["Te", "1a", 0, 0, 0.3819], ["Te", "1b", "1/3", "2/3", 0.8508]], "relaxed_in": "r²SCAN+rVV10", "starting_structure": "a calculated one from the Alexandria database"}, "ground_state": {"method": "r²SCAN+rVV10", "program": "our DFT code", "energy_above_hull_meV_per_atom": 25, "magnetic_order": "none"}, "notes_on_the_results": {"notes": ["Aligned by the mean electrostatic potential, HSE06's valence-band top lies 0.23 eV below r²SCAN+rVV10's, and its conduction-band bottom 0.22 eV above r²SCAN+rVV10's, whose gap is 1.24 eV with the supercell's settings. These values leave out spin–orbit coupling, which narrows the ground state's gap by 0.27 eV. Unless it is said below, a deep level stays put while those edges move, so its depth changes by that edge's shift.", "The level (+1/0) is shallow: no deeper state of its electron was found by a search that began in PBEsol, and a hydrogen-like model with a calculated band mass of 0.12 free-electron masses binds it by roughly 0.016 eV. No negative state was found to be stable in the gap (though the crossing (+1/−1) lies only 0.08 eV inside the conduction band).", "At a charge of +1, it has 4 Te at 2.91 to 2.96 Å, where Cd had 4 Te at 2.79 Å.", "At a charge of −1 it or the atoms near it can rearrange, but the best such structure that was found misses being stable by 0.18 eV where it comes nearest: it has 4 Te at 2.92 to 3.02 Å and 2 Cd at 3.23 to 3.28 Å, where Cd had 4 Te at 2.79 Å, and lies 0.4 Å off the site, and 2 Cd atoms have moved 1.0 to 1.1 Å towards the defect's site.", "These energies put the crystal 25 meV per atom above its competing phases of other formulas, which is within the functional's error, so it is taken as level with them, which narrows the chemical potentials' range or fixes them.", "At a charge of −3 at least one starting structure didn't settle, or rearranged the whole cell, and is left out. The 4f electrons of Gd are held in the core, so any band edge, level or trapping that they would bring is left out. But the competing phases have those electrons in the valence. So VASP repeated the finished supercell that way at a charge of +1, with the atoms held and seven more unpaired electrons, and likewise the ferromagnetic metal. That moved the formation energy by +0.19 eV at +1, which the energies here include. The change at +1 is taken to hold at a charge of 0 too, where Gd's own state is much the same. The change wasn't calculated at charges of −1, −2 and −3, where Gd's share of the defect's electrons, or of their spin, may differ. An energy or a crossing that is quoted there borrows another charge's change. That matters most where Gd has an unpaired electron, which may gain a few tenths of an eV by aligning with the 4f spin. Each charge's spin and structure were chosen with the 4f electrons still in the core.", "With the Fermi level at the valence-band top, the formation energy is roughly 3.96 eV at a charge of −1, roughly 6.32 eV at −2 and roughly 8.59 eV at −3. By these runs those charges are never stable, and in a larger cell the defect may not keep them.", "The remaining notes are on the crystal's structure and ground state.", "Another structure of this formula, one from the Materials Project in space group I-42d, lies 22 meV per atom below the crystal."]}, "run_times": {"this_property": ["Our DFT code, r²SCAN single point, 2 runs (4 atoms): 3 s (75 k-points) and 6 s (375 k-points) on 4 vCPUs (AMD EPYC).", "Our DFT code, r²SCAN single point with band energies, 2 runs (4 atoms, 75 k-points): 4 s (bands at 7 k-points) and 7 s (bands at 68 k-points) on 4 vCPUs (AMD EPYC).", "Our DFT code, HSE06 single point (4 atoms, 144 k-points): 20 s on 16 vCPUs (AMD EPYC).", "Our DFT code, r²SCAN single point with band energies (4 atoms, 196 k-points, bands at 4 k-points): 6 s on 4 vCPUs (AMD EPYC).", "Our DFT code, r²SCAN DFPT Γ-point phonons, permittivity and Born charges with their ground state (4 atoms, 240 k-points, 756-point k-mesh for the density and further k-points of its own for the field's response): 38 s on 16 vCPUs (AMD EPYC).", "pydefect, finite-size charge corrections, 23 runs: 2 to 3 s each on 4 vCPUs (AMD EPYC), summing to 47 s.", "Its runs, timed or not, include those on the perfect crystal, and any on an element, but not those behind its hull of competing phases."]}}